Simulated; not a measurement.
{"formula": "AlBC", "space_group": "P-6m2", "property": "orbital make-up of the electronic states", "method": {"name": "r²SCAN, with Löwdin's projections of the states", "program": "our DFT code", "known_error": "In our tests on 61 crystals, our DFT code and VASP agreed within 0.05 eV on a centre and 1 point on a share nine times in ten, but another choice of orbitals often changes a share by 10 to 60% of itself, and typically moves a centre by 0.1 eV, or by 0.3 for an early metal's d and 0.7 for a metal's p."}, "notes": ["Our DFT code projects the states on free atoms' orbitals, made orthogonal by Löwdin's method, and our own script averages over energy, so counts and shares are approximate.", "A shell's centre is the mean energy of the middle 80% of its filled states, over all its element's atoms, and its marks are the means around their 10% and 90% points. Its count includes its share of the bonds, so a formally empty shell has one too.", "Energies are from the Fermi level, and states are counted down to −17 eV. A shell may have gaps between its marks, so its centre is a mean and needn't be a level. Weight in a distant band can pull a mark far out, and the centre too.", "Densities of states are of both spins, and are converged to about 5%, except beside narrow peaks and in dips. Those at the Fermi level are averaged over about 0.1 eV, so beside a steep edge they take in its tail.", "The rest of the states lies in shells that aren't named, such as most elements' outer s, or in no orbital, as between the atoms."], "values": {"filled_shells": {"Al 3p": {"electrons_per_atom": 1.8, "centre_eV": null, "lower_mark_eV": null, "upper_mark_eV": -0.8}, "B 2p": {"electrons_per_atom": 2.2, "centre_eV": null, "lower_mark_eV": null, "upper_mark_eV": -1.9}, "C 2p": {"electrons_per_atom": 3.5, "centre_eV": -4.48, "lower_mark_eV": -8.6, "upper_mark_eV": -1.2}}, "states_at_the_fermi_level_per_eV_per_atom": 0.11, "mean_states_per_eV_per_atom_in_ranges_from_the_fermi_level": {"−1.5 to 0 eV": 0.24, "−0.3 to 0 eV": 0.12, "0 to 0.3 eV": 0.063, "0 to 1.5 eV": 0.12}, "shares_at_the_fermi_level_percent": {"Al 3p": 50, "C 2p": 38, "B 2p": 5, "the rest": 7}, "states_at_the_fermi_level_per_eV_per_atom_of_its_element": {"Al 3p": 0.16, "B 2p": 0.017, "C 2p": 0.12}}, "structure": {"cell": {"a": 2.745, "c": 4.406}, "sites": [["Al", "1a", 0, 0, 0], ["B", "1d", "1/3", "2/3", 0.5], ["C", "1b", 0, 0, 0.5]], "relaxed_in": "r²SCAN", "starting_structure": "a calculated one from the Alexandria database"}, "ground_state": {"method": "r²SCAN", "program": "our DFT code", "energy_above_hull_meV_per_atom": 146, "magnetic_order": "none"}, "notes_on_the_results": {"notes": ["Part of Al 3p lies far down, among the s bands, which pull its lower mark down to −12.3 eV, and can pull its centre too, which comes out at −4.38 eV, so neither is given as a value.", "Part of B 2p lies far down, among the s bands, which pull its lower mark down to −13.1 eV, and can pull its centre too, which comes out at −6.30 eV, so neither is given as a value.", "Within 1.5 eV of the Fermi level the density of states, per eV and atom and averaged over about 0.1 eV, is highest (0.36) at the lower end of that range. Within 1.5 eV of the Fermi level it is lowest (0.043) at +0.25 eV."]}, "run_times": {"this_property": ["Our DFT code, r²SCAN single point with density of states (3 atoms, 1,800 k-points, 10,935-point k-mesh for the density of states): 9 s on 4 vCPUs (AMD EPYC)."]}}